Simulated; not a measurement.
{"material": "amorphous Ba₀.₉Al₀.₁O₁.₀₅ on 3C-SiC", "family": "amorphous insulators on silicon, germanium and other cubic channels", "design": {"channel": "3C-SiC", "host": "Ba", "guest": "Al", "share": 0.1, "nitrogen": 0}, "what": "one periodic stack of amorphous Ba₀.₉Al₀.₁O₁.₀₅ and 3C-SiC(001), with two interfaces", "formula": "Al4Ba32C60O58Si70", "method": "A stack is periodic, with two abrupt interfaces on 3C-SiC(001), and has no native oxide, interlayer, hydrogen or fixed charge. Both of the channel's faces end in Si. The insulator has just enough extra anions to take the electrons of the faces' cut bonds. The insulator was melted and quenched between the faces by the learned potential PET-MAD, with every mass set to 25 u, under restraints that keep the channel whole, its back bonds free of anions, the anions apart and the film unpolarised. Then r²SCAN relaxed it for up to about eight steps at one k-point, with the channel's inner planes held, and lined up the two sides by the potentials at their atoms. The insulator's edges are medians over 6 cells of the glass alone, which PET-MAD quenched and r²SCAN relaxed. They are from PBE0 with 1/ε∞ of exact exchange, in one snapshot of PET-MAD's zero-point and 300 K vibrations. The channel's edges are HSE06's at r²SCAN's lattice, with the valence edge raised as spin–orbit coupling raises r²SCAN's. The code is our DFT code, but for the channel's lattice and spin–orbit shift and the glass's ε∞, which are VASP's.", "check_against_measurements": {"summary": "This method failed its check, against internal photoemission from one group on 12 channels and photoemission from seven groups on silicon. Between channels, a change in the insulator's conduction edge over the channel's valence edge was 0.68 eV off (root mean square), where 0.5 was allowed and predicting no change gives 0.70. A change of insulator was 0.69 eV off for electrons, against 0.64, and 0.87 for holes, against 0.92. Without silica, both were about twice as far off as predicting no change. Against internal photoemission, the conduction edges of insulators other than silica lay 0.5 eV too low on silicon, on average, and 0.5 eV too high on germanium. Barriers for holes were 0.7 eV too high on average, and Al₂O₃'s and HfO₂'s on silicon 0.9 to 2.3 eV too high. Nine of the alloy channels weren't compared, SiGe among them. The channel's gap, which the barrier for electrons subtracts, is unchecked, as are the density, the permittivity and the bonds.", "properties": {}}, "caveats": ["The potential feels no long-range field, and it sets where the ions near the interface end up, and so the interface's dipole. Melting eight pairs again in r²SCAN moved their mean barriers by up to 0.7 eV, and the standard errors leave that out.", "A stack has a gap if r²SCAN gives it over 0.3 eV at its one k-point. The others are averaged in, and the mean is unsound if they are the majority.", "By our own rule, a cell is partly crystallised if its cations' strongest Bragg peak is over half a perfect crystal's. Glassy ones have 0.15 to 0.4 of it, and some lie between.", "The hybrid's gaps of these glasses can miss those of real films by about 2 eV either way. Silica's is 9.9 eV against a measured 8.9 (Afanas'ev and Stesmans, 2000)."], "this_stack": {"electron_barrier_ev": 1.762, "hole_barrier_ev": 0.127, "r2scan_gap_at_one_k_point_ev": 1.863}, "mean_of_all_stacks": {"electron_barrier_ev": 1.633, "hole_barrier_ev": 0.257, "percent_with_a_gap": 100.0}, "partly_crystallised": false, "strongest_bragg_peak_of_the_cations": 0.333, "mean_atom_of_the_channel_faces": {"bonds_to_insulator_anions": 2.0, "bonds_to_insulator_cations": 0.0, "bonds_along_the_face": 0.0, "share_with_under_four_bonds": 0.0}, "largest_force_left_ev_angstrom": 0.249, "quench_ps": 13.8, "structure_from_learned_potential": {"lattice_angstrom": [[8.708, 4.354, 0.0], [-4.354, 8.708, 0.0], [0.0, 0.0, 40.3]], "sites_fractional": [["Si", 0.9637, 0.9948, 0.3291], ["Si", 0.3209, 0.1083, 0.3246], ["Si", 0.23, 0.4077, 0.3266], ["Si", 0.5042, 0.5023, 0.317], ["Si", 0.4141, 0.8045, 0.3194], ["Si", 0.6855, 0.8937, 0.3187], ["Si", 0.596, 0.1992, 0.3176], ["Si", 0.8725, 0.2941, 0.3261], ["Si", 0.779, 0.597, 0.3276], ["Si", 0.1292, 0.7178, 0.3323], ["C", 0.2538, 0.253, 0.2983], ["C", 0.3521, 0.9562, 0.2967], ["C", 0.453, 0.6538, 0.2934], ["C", 0.5496, 0.3498, 0.2931], ["C", 0.6462, 0.0475, 0.2938], ["C", 0.7474, 0.743, 0.2963], ["C", 0.8466, 0.4507, 0.2997], ["C", 0.9439, 0.149, 0.2998], ["C", 0.0505, 0.8535, 0.3024], ["C", 0.1524, 0.5553, 0.3021], ["Si", 0.0985, 0.2003, 0.2717], ["Si", 0.1966, 0.903, 0.2714], ["Si", 0.2966, 0.6014, 0.27], ["Si", 0.3972, 0.2996, 0.2684], ["Si", 0.4973, 0.0002, 0.268], ["Si", 0.6029, 0.6996, 0.2679], ["Si", 0.7039, 0.4014, 0.269], ["Si", 0.8012, 0.0995, 0.2693], ["Si", 0.9027, 0.7975, 0.2715], ["Si", 0.0009, 0.5017, 0.2728], ["C", 0.15, 0.05, 0.2431], ["C", 0.45, 0.15, 0.2431], ["C", 0.35, 0.45, 0.2431], ["C", 0.65, 0.55, 0.2431], ["C", 0.55, 0.85, 0.2431], ["C", 0.85, 0.95, 0.2431], ["C", 0.75, 0.25, 0.2431], ["C", 0.05, 0.35, 0.2431], ["C", 0.95, 0.65, 0.2431], ["C", 0.25, 0.75, 0.2431], ["Si", 0.0, 0.0, 0.2161], ["Si", 0.3, 0.1, 0.2161], ["Si", 0.2, 0.4, 0.2161], ["Si", 0.5, 0.5, 0.2161], ["Si", 0.4, 0.8, 0.2161], ["Si", 0.7, 0.9, 0.2161], ["Si", 0.6, 0.2, 0.2161], ["Si", 0.9, 0.3, 0.2161], ["Si", 0.8, 0.6, 0.2161], ["Si", 0.1, 0.7, 0.2161], ["C", 0.25, 0.25, 0.1891], ["C", 0.35, 0.95, 0.1891], ["C", 0.45, 0.65, 0.1891], ["C", 0.55, 0.35, 0.1891], ["C", 0.65, 0.05, 0.1891], ["C", 0.75, 0.75, 0.1891], ["C", 0.85, 0.45, 0.1891], ["C", 0.95, 0.15, 0.1891], ["C", 0.05, 0.85, 0.1891], ["C", 0.15, 0.55, 0.1891], ["Si", 0.1, 0.2, 0.1621], ["Si", 0.2, 0.9, 0.1621], ["Si", 0.3, 0.6, 0.1621], ["Si", 0.4, 0.3, 0.1621], ["Si", 0.5, 1.0, 0.1621], ["Si", 0.6, 0.7, 0.1621], ["Si", 0.7, 0.4, 0.1621], ["Si", 0.8, 0.1, 0.1621], ["Si", 0.9, 0.8, 0.1621], ["Si", 1.0, 0.5, 0.1621], ["C", 0.15, 0.05, 0.1351], ["C", 0.45, 0.15, 0.1351], ["C", 0.35, 0.45, 0.1351], ["C", 0.65, 0.55, 0.1351], ["C", 0.55, 0.85, 0.1351], ["C", 0.85, 0.95, 0.1351], ["C", 0.75, 0.25, 0.1351], ["C", 0.05, 0.35, 0.1351], ["C", 0.95, 0.65, 0.1351], ["C", 0.25, 0.75, 0.1351], ["Si", 0.0, 0.0, 0.108], ["Si", 0.3, 0.1, 0.108], ["Si", 0.2, 0.4, 0.108], ["Si", 0.5, 0.5, 0.108], ["Si", 0.4, 0.8, 0.108], ["Si", 0.7, 0.9, 0.108], ["Si", 0.6, 0.2, 0.108], ["Si", 0.9, 0.3, 0.108], ["Si", 0.8, 0.6, 0.108], ["Si", 0.1, 0.7, 0.108], ["C", 0.25, 0.25, 0.081], ["C", 0.35, 0.95, 0.081], ["C", 0.45, 0.65, 0.081], ["C", 0.55, 0.35, 0.081], ["C", 0.65, 0.05, 0.081], ["C", 0.75, 0.75, 0.081], ["C", 0.85, 0.45, 0.081], ["C", 0.95, 0.15, 0.081], ["C", 0.05, 0.85, 0.081], ["C", 0.15, 0.55, 0.081], ["Si", 0.1014, 0.1949, 0.0555], ["Si", 0.1967, 0.8951, 0.0533], ["Si", 0.2992, 0.5996, 0.0545], ["Si", 0.4, 0.2998, 0.0556], ["Si", 0.5006, 0.0011, 0.0541], ["Si", 0.6038, 0.7053, 0.0528], ["Si", 0.6984, 0.4068, 0.0554], ["Si", 0.7986, 0.0987, 0.0539], ["Si", 0.8999, 0.799, 0.0506], ["Si", 0.0008, 0.502, 0.0541], ["C", 0.1476, 0.0474, 0.0269], ["C", 0.447, 0.1536, 0.0281], ["C", 0.3524, 0.4473, 0.0285], ["C", 0.654, 0.5539, 0.026], ["C", 0.553, 0.8574, 0.0246], ["C", 0.8471, 0.9538, 0.022], ["C", 0.7445, 0.2564, 0.0301], ["C", 0.0539, 0.3451, 0.0302], ["C", 0.9527, 0.6441, 0.0228], ["C", 0.2468, 0.7431, 0.0255], ["Si", 0.9987, 0.0238, 0.9969], ["Si", 0.3012, 0.0922, 0.002], ["Si", 0.2067, 0.3788, 0.004], ["Si", 0.4982, 0.5071, 0.0026], ["Si", 0.3974, 0.8018, 0.0015], ["Si", 0.6848, 0.9385, 0.9929], ["Si", 0.5926, 0.2239, 0.0034], ["Si", 0.8979, 0.3033, 0.0069], ["Si", 0.8054, 0.5777, 0.995], ["Si", 0.1135, 0.6635, 0.9942], ["Ba", 0.6772, 0.0629, 0.8747], ["O", 0.3659, 0.8724, 0.5801], ["O", 0.7336, 0.3291, 0.6958], ["O", 0.6294, 0.8152, 0.8698], ["Ba", 0.9566, 0.7788, 0.493], ["O", 0.2186, 0.6265, 0.4396], ["Ba", 0.6588, 0.2176, 0.7621], ["O", 0.8388, 0.6643, 0.4439], ["O", 0.1024, 0.7304, 0.9592], ["Ba", 0.2176, 0.9311, 0.6307], ["O", 0.0697, 0.4013, 0.6284], ["O", 0.2465, 0.2723, 0.5518], ["O", 0.9423, 0.308, 0.3618], ["O", 0.551, 0.8486, 0.3417], ["O", 0.2999, 0.7735, 0.6853], ["O", 0.676, 0.2949, 0.6287], ["Ba", 0.3892, 0.2174, 0.4099], ["Ba", 0.7511, 0.1046, 0.4978], ["O", 0.4182, 0.5585, 0.4953], ["Ba", 0.5266, 0.7495, 0.534], ["O", 0.6587, 0.2863, 0.5387], ["O", 0.0015, 0.042, 0.3665], ["O", 0.1207, 0.2135, 0.4152], ["O", 0.3164, 0.0814, 0.4632], ["Al", 0.4652, 0.9767, 0.4663], ["O", 0.6261, 0.5449, 0.3416], ["O", 0.3874, 0.1244, 0.637], ["O", 0.1813, 0.3607, 0.3625], ["Ba", 0.2219, 0.6134, 0.5634], ["Ba", 0.047, 0.1975, 0.9245], ["Ba", 0.7522, 0.2291, 0.4105], ["O", 0.5538, 0.4032, 0.4247], ["O", 0.2935, 0.7566, 0.3437], ["O", 0.9126, 0.0597, 0.8927], ["O", 0.2129, 0.7519, 0.5076], ["O", 0.3793, 0.4647, 0.3414], ["Ba", 0.5691, 0.7019, 0.9213], ["Ba", 0.0692, 0.1903, 0.4731], ["O", 0.8106, 0.9386, 0.342], ["Ba", 0.3226, 0.9335, 0.7359], ["O", 0.4868, 0.473, 0.669], ["Ba", 0.695, 0.5078, 0.4761], ["Ba", 0.7082, 0.4783, 0.5789], ["O", 0.0641, 0.7298, 0.6035], ["O", 0.4259, 0.8033, 0.4564], ["Ba", 0.7832, 0.8541, 0.4084], ["Ba", 0.5462, 0.0938, 0.5856], ["O", 0.526, 0.0685, 0.7324], ["Ba", 0.0083, 0.5191, 0.4083], ["Al", 0.3109, 0.6781, 0.4751], ["O", 0.767, 0.6384, 0.9598], ["Ba", 0.2426, 0.993, 0.534], ["O", 0.1623, 0.505, 0.9808], ["Ba", 0.9242, 0.8194, 0.9227], ["Ba", 0.3344, 0.3614, 0.6216], ["Ba", 0.9907, 0.6168, 0.6529], ["Ba", 0.3684, 0.5749, 0.7178], ["Al", 0.6592, 0.4217, 0.6619], ["O", 0.4273, 0.7418, 0.7624], ["O", 0.0492, 0.9825, 0.9607], ["O", 0.5137, 0.997, 0.5089], ["O", 0.6703, 0.9312, 0.6214], ["O", 0.0793, 0.7242, 0.3698], ["O", 0.721, 0.2442, 0.3412], ["O", 0.0139, 0.0751, 0.6113], ["O", 0.592, 0.0421, 0.4386], ["O", 0.9373, 0.1753, 0.9837], ["Ba", 0.1631, 0.9073, 0.4147], ["O", 0.9495, 0.9721, 0.4485], ["O", 0.2513, 0.237, 0.9818], ["Ba", 0.6057, 0.8275, 0.8048], ["O", 0.4465, 0.6517, 0.9816], ["O", 0.8604, 0.4252, 0.9819], ["O", 0.2384, 0.0893, 0.3584], ["Ba", 0.5922, 0.0955, 0.6709], ["Ba", 0.0052, 0.2505, 0.5688], ["O", 0.4641, 0.5597, 0.5848], ["O", 0.4698, 0.1566, 0.3417], ["O", 0.9699, 0.0345, 0.5304], ["O", 0.3522, 0.9492, 0.9816], ["O", 0.5444, 0.3645, 0.982], ["O", 0.6382, 0.0973, 0.9805], ["O", 0.6905, 0.8812, 0.9558], ["Al", 0.0926, 0.2029, 0.3732], ["O", 0.8464, 0.6322, 0.3616], ["Ba", 0.4268, 0.3091, 0.51], ["Ba", 0.4417, 0.6065, 0.4025], ["Ba", 0.8749, 0.8789, 0.5828], ["O", 0.654, 0.0688, 0.8118], ["O", 0.7424, 0.569, 0.6449], ["Ba", 0.9294, 0.227, 0.6554], ["Ba", 0.5186, 0.7231, 0.6339], ["O", 0.8491, 0.3144, 0.4616], ["O", 0.7736, 0.6897, 0.5362]]}, "structure_after_r2scan": {"lattice_angstrom": [[8.708, 4.354, 0.0], [-4.354, 8.708, 0.0], [0.0, 0.0, 40.3]], "sites_fractional": [["Si", 0.9652, 0.9906, 0.3297], ["Si", 0.3218, 0.1063, 0.3247], ["Si", 0.2291, 0.404, 0.3265], ["Si", 0.5031, 0.5019, 0.3173], ["Si", 0.4136, 0.8046, 0.3196], ["Si", 0.6859, 0.8944, 0.3194], ["Si", 0.5965, 0.1999, 0.3181], ["Si", 0.8741, 0.2909, 0.3273], ["Si", 0.7785, 0.597, 0.3281], ["Si", 0.1308, 0.7079, 0.3317], ["C", 0.2544, 0.2509, 0.2981], ["C", 0.353, 0.9556, 0.2964], ["C", 0.4528, 0.6537, 0.2935], ["C", 0.5494, 0.3498, 0.2932], ["C", 0.6468, 0.0478, 0.294], ["C", 0.7468, 0.7434, 0.2966], ["C", 0.8482, 0.4495, 0.3005], ["C", 0.9449, 0.1469, 0.3002], ["C", 0.0498, 0.8497, 0.3027], ["C", 0.1542, 0.552, 0.3014], ["Si", 0.0985, 0.1994, 0.272], ["Si", 0.1966, 0.902, 0.2718], ["Si", 0.2973, 0.6007, 0.2701], ["Si", 0.3975, 0.2992, 0.2686], ["Si", 0.4981, 0.0006, 0.2682], ["Si", 0.6028, 0.6996, 0.2683], ["Si", 0.7042, 0.4012, 0.2695], ["Si", 0.8016, 0.0992, 0.2697], ["Si", 0.9021, 0.797, 0.2719], ["Si", 0.0012, 0.5007, 0.273], ["C", 0.15, 0.05, 0.2431], ["C", 0.45, 0.15, 0.2431], ["C", 0.35, 0.45, 0.2431], ["C", 0.65, 0.55, 0.2431], ["C", 0.55, 0.85, 0.2431], ["C", 0.85, 0.95, 0.2431], ["C", 0.75, 0.25, 0.2431], ["C", 0.05, 0.35, 0.2431], ["C", 0.95, 0.65, 0.2431], ["C", 0.25, 0.75, 0.2431], ["Si", 0.0, 0.0, 0.2161], ["Si", 0.3, 0.1, 0.2161], ["Si", 0.2, 0.4, 0.2161], ["Si", 0.5, 0.5, 0.2161], ["Si", 0.4, 0.8, 0.2161], ["Si", 0.7, 0.9, 0.2161], ["Si", 0.6, 0.2, 0.2161], ["Si", 0.9, 0.3, 0.2161], ["Si", 0.8, 0.6, 0.2161], ["Si", 0.1, 0.7, 0.2161], ["C", 0.25, 0.25, 0.1891], ["C", 0.35, 0.95, 0.1891], ["C", 0.45, 0.65, 0.1891], ["C", 0.55, 0.35, 0.1891], ["C", 0.65, 0.05, 0.1891], ["C", 0.75, 0.75, 0.1891], ["C", 0.85, 0.45, 0.1891], ["C", 0.95, 0.15, 0.1891], ["C", 0.05, 0.85, 0.1891], ["C", 0.15, 0.55, 0.1891], ["Si", 0.1, 0.2, 0.1621], ["Si", 0.2, 0.9, 0.1621], ["Si", 0.3, 0.6, 0.1621], ["Si", 0.4, 0.3, 0.1621], ["Si", 0.5, 1.0, 0.1621], ["Si", 0.6, 0.7, 0.1621], ["Si", 0.7, 0.4, 0.1621], ["Si", 0.8, 0.1, 0.1621], ["Si", 0.9, 0.8, 0.1621], ["Si", 1.0, 0.5, 0.1621], ["C", 0.15, 0.05, 0.1351], ["C", 0.45, 0.15, 0.1351], ["C", 0.35, 0.45, 0.1351], ["C", 0.65, 0.55, 0.1351], ["C", 0.55, 0.85, 0.1351], ["C", 0.85, 0.95, 0.1351], ["C", 0.75, 0.25, 0.1351], ["C", 0.05, 0.35, 0.1351], ["C", 0.95, 0.65, 0.1351], ["C", 0.25, 0.75, 0.1351], ["Si", 0.0, 0.0, 0.108], ["Si", 0.3, 0.1, 0.108], ["Si", 0.2, 0.4, 0.108], ["Si", 0.5, 0.5, 0.108], ["Si", 0.4, 0.8, 0.108], ["Si", 0.7, 0.9, 0.108], ["Si", 0.6, 0.2, 0.108], ["Si", 0.9, 0.3, 0.108], ["Si", 0.8, 0.6, 0.108], ["Si", 0.1, 0.7, 0.108], ["C", 0.25, 0.25, 0.081], ["C", 0.35, 0.95, 0.081], ["C", 0.45, 0.65, 0.081], ["C", 0.55, 0.35, 0.081], ["C", 0.65, 0.05, 0.081], ["C", 0.75, 0.75, 0.081], ["C", 0.85, 0.45, 0.081], ["C", 0.95, 0.15, 0.081], ["C", 0.05, 0.85, 0.081], ["C", 0.15, 0.55, 0.081], ["Si", 0.101, 0.1952, 0.0554], ["Si", 0.1969, 0.8951, 0.0533], ["Si", 0.2993, 0.5994, 0.0543], ["Si", 0.4, 0.2999, 0.0554], ["Si", 0.5009, 0.001, 0.0539], ["Si", 0.6037, 0.7048, 0.0527], ["Si", 0.6986, 0.4063, 0.0551], ["Si", 0.7986, 0.099, 0.0537], ["Si", 0.8999, 0.799, 0.0505], ["Si", 0.0007, 0.502, 0.0537], ["C", 0.1478, 0.0476, 0.0271], ["C", 0.4472, 0.1535, 0.0281], ["C", 0.3521, 0.4471, 0.0285], ["C", 0.6537, 0.5535, 0.026], ["C", 0.5533, 0.8569, 0.0247], ["C", 0.8475, 0.9537, 0.0224], ["C", 0.7448, 0.2561, 0.0301], ["C", 0.0535, 0.3449, 0.0301], ["C", 0.9524, 0.6449, 0.0224], ["C", 0.2471, 0.7431, 0.0257], ["Si", 0.9987, 0.023, 0.9974], ["Si", 0.3012, 0.0923, 0.0022], ["Si", 0.2059, 0.3791, 0.0039], ["Si", 0.4982, 0.5059, 0.0024], ["Si", 0.3975, 0.8015, 0.0017], ["Si", 0.6862, 0.9378, 0.9933], ["Si", 0.5931, 0.2227, 0.0033], ["Si", 0.8979, 0.3029, 0.0065], ["Si", 0.8043, 0.5772, 0.9947], ["Si", 0.1148, 0.6639, 0.9943], ["Ba", 0.6992, 0.0571, 0.8699], ["O", 0.3842, 0.8115, 0.5812], ["O", 0.7412, 0.2525, 0.7008], ["O", 0.6261, 0.8163, 0.8675], ["Ba", 0.9666, 0.7328, 0.4931], ["O", 0.2236, 0.5988, 0.441], ["Ba", 0.6381, 0.1979, 0.7595], ["O", 0.8349, 0.624, 0.445], ["O", 0.1102, 0.7309, 0.959], ["Ba", 0.231, 0.8552, 0.6309], ["O", 0.0786, 0.3194, 0.6366], ["O", 0.2456, 0.226, 0.5553], ["O", 0.9428, 0.2933, 0.3634], ["O", 0.5502, 0.8492, 0.3417], ["O", 0.3154, 0.7085, 0.6864], ["O", 0.683, 0.2172, 0.6339], ["Ba", 0.3988, 0.1736, 0.4126], ["Ba", 0.7591, 0.0522, 0.5004], ["O", 0.4141, 0.496, 0.4974], ["Ba", 0.5354, 0.6971, 0.5349], ["O", 0.6738, 0.2161, 0.5459], ["O", 0.0086, 0.0302, 0.3671], ["O", 0.1263, 0.2036, 0.4165], ["O", 0.3141, 0.0178, 0.4632], ["Al", 0.47, 0.9254, 0.4685], ["O", 0.6255, 0.5432, 0.3417], ["O", 0.3975, 0.0501, 0.6414], ["O", 0.1787, 0.3524, 0.3618], ["Ba", 0.2371, 0.5394, 0.563], ["Ba", 0.0554, 0.1908, 0.9256], ["Ba", 0.766, 0.1872, 0.4118], ["O", 0.563, 0.3616, 0.424], ["O", 0.2896, 0.7619, 0.3434], ["O", 0.9321, 0.0493, 0.8915], ["O", 0.2216, 0.6986, 0.5105], ["O", 0.3766, 0.4642, 0.3411], ["Ba", 0.5688, 0.7109, 0.9216], ["Ba", 0.0769, 0.1481, 0.474], ["O", 0.8102, 0.9394, 0.3431], ["Ba", 0.31, 0.8741, 0.7344], ["O", 0.4959, 0.3963, 0.6751], ["Ba", 0.6954, 0.4633, 0.4771], ["Ba", 0.7187, 0.4155, 0.5826], ["O", 0.0755, 0.6491, 0.6046], ["O", 0.4513, 0.7448, 0.4624], ["Ba", 0.7793, 0.8183, 0.4099], ["Ba", 0.5659, 0.0245, 0.5904], ["O", 0.5163, 0.0049, 0.7393], ["Ba", 0.0135, 0.4958, 0.4083], ["Al", 0.3185, 0.6279, 0.4775], ["O", 0.7651, 0.6351, 0.9592], ["Ba", 0.2509, 0.9374, 0.5363], ["O", 0.1618, 0.5053, 0.9808], ["Ba", 0.9273, 0.8151, 0.9242], ["Ba", 0.3406, 0.2888, 0.6259], ["Ba", 0.9998, 0.5425, 0.6555], ["Ba", 0.3721, 0.5152, 0.7203], ["Al", 0.6675, 0.3449, 0.6665], ["O", 0.4216, 0.6933, 0.7633], ["O", 0.0487, 0.9794, 0.9615], ["O", 0.515, 0.9531, 0.5111], ["O", 0.688, 0.8563, 0.6265], ["O", 0.0856, 0.6885, 0.3691], ["O", 0.721, 0.2446, 0.3416], ["O", 0.0268, 0.9985, 0.6136], ["O", 0.5934, 0.9979, 0.4409], ["O", 0.9385, 0.1743, 0.9838], ["Ba", 0.1662, 0.8755, 0.4132], ["O", 0.9574, 0.9327, 0.4481], ["O", 0.251, 0.2368, 0.9819], ["Ba", 0.5951, 0.8238, 0.8007], ["O", 0.4473, 0.6513, 0.9818], ["O", 0.8598, 0.4253, 0.9819], ["O", 0.2422, 0.0832, 0.3586], ["Ba", 0.5959, 0.0167, 0.6763], ["Ba", 0.007, 0.1816, 0.5729], ["O", 0.476, 0.4888, 0.5875], ["O", 0.47, 0.1556, 0.3416], ["O", 0.9789, 0.973, 0.5328], ["O", 0.3521, 0.9492, 0.982], ["O", 0.5442, 0.3631, 0.9819], ["O", 0.6386, 0.0954, 0.9808], ["O", 0.6955, 0.8794, 0.9565], ["Al", 0.0985, 0.1922, 0.3743], ["O", 0.8419, 0.6355, 0.3624], ["Ba", 0.4407, 0.2512, 0.5169], ["Ba", 0.4509, 0.5676, 0.4045], ["Ba", 0.888, 0.8049, 0.5845], ["O", 0.6767, 0.0587, 0.8089], ["O", 0.7505, 0.492, 0.6497], ["Ba", 0.932, 0.1422, 0.6589], ["Ba", 0.5319, 0.6503, 0.6373], ["O", 0.8452, 0.2624, 0.4662], ["O", 0.7813, 0.6279, 0.5373]]}, "definitions": "The barrier for holes is the channel's valence edge less the insulator's, and that for electrons is the insulator's conduction edge less the channel's. By our own rule, the glass's valence edge passes over one filled level for every 20 anions, which in oxides usually puts it 0.2 to 0.7 eV under the highest, and with nitrogen can put it further. Its conduction edge passes over up to as many empty levels that are spread over fewer than ten atoms.", "run_times": ["r²SCAN and HSE06 on the channel's crystal in our DFT code (8 atoms): 9 s on 16 vCPUs (AMD EPYC).", "melt, quench and vibrations of the glass with PET-MAD, 6 runs (90 atoms): 2,175 to 2,946 s each on 4 vCPUs (AMD EPYC).", "r²SCAN relaxation of the glass in our DFT code, 6 runs (90 atoms): 245 to 1,020 s each on 16 vCPUs (AMD EPYC, Intel Xeon).", "levels of the glass in our DFT code, once with HSE06 and twice with dielectric-dependent PBE0, 6 runs (90 atoms): 290 to 783 s each on 16 vCPUs (AMD EPYC, Intel Xeon).", "melt and quench of the insulator on the channel with PET-MAD, 10 runs (224 atoms): 1,089 to 1,549 s each on 16 vCPUs (AMD EPYC).", "r²SCAN relaxation of the stack in our DFT code, 10 runs (224 atoms): 145 to 500 s each on 16 vCPUs (AMD EPYC, Intel Xeon)."]}